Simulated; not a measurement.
{"formula": "Y2MgGe2", "space_group": "P4/mbm", "property": "electron–phonon coupling and superconductivity", "method": {"name": "Harmonic phonons and their coupling to the electrons by linear response in r²SCAN, without spin–orbit coupling, and then the isotropic Eliashberg equations, with an assumed μ* of 0.13, the conventional value (arXiv:cond-mat/9604124), which we take at the phonons' root mean square energy", "program": "dft", "known_error": "In our tests on 39 superconductors it gave 0.3 to 5.5 times the measured transition temperature, and typically 1.3 times, on 20 its λ was typically 1.5 times the value inferred from experiment, and a few metals that hardly superconduct, or don't, got transitions of up to 12 K."}, "notes": ["The mesh of phonons stands for a supercell 13 Å wide. The electrons' smearing of 0.4 eV, with which the phonons were calculated, can hide a weak charge-density wave. For the sums over the Fermi surface, the phonons and their coupling were interpolated onto a much denser mesh.", "With an eighth of the points on the mesh for the Fermi surface, λ comes out within 1%. The full mesh's density of states is within 3% of the converged one. The phonons' own mesh wasn't refined. At q = (0.5, 0, 0) and q = (0.5, 0, 0.5) in the reciprocal axes of the cell that is given, where a distortion would double the primitive cell, the phonons are merely interpolated, so an instability there could be missed.", "A transition temperature of zero means that none was found down to 0.1 K."], "caution": "Some of these results are doubtful; see the notes after them.", "values": {"electron_phonon_coupling_lambda": 0.19, "lambda_by_the_element_that_moves": {"Y": 0.08, "Mg": 0.03, "Ge": 0.08}, "three_lowest_branches_share_of_lambda_percent": 8, "most_strongly_coupled_share_of_the_zone_that_gives_half_of_lambda_percent": 29, "superconducting_temperature_K": 0.0, "superconducting_temperature_at_other_mu_star_K": {"0.10": 0, "0.16": 0}, "superconducting_temperature_anisotropic_K": 0.0, "sommerfeld_coefficient_with_phonon_enhancement_mJ_per_K2_per_mol_of_formula_units": 3.3, "states_of_both_spins_at_fermi_level_per_eV_per_atom": 0.24, "plasma_energy_eV": 2.7, "root_mean_square_fermi_speed_1e6_m_per_s": 0.51, "coupling_weighted_logarithmic_mean_phonon_energy_meV": 18, "coupling_weighted_root_mean_square_phonon_energy_meV": 20, "lambda_times_mean_square_phonon_energy_meV2": 74, "phonon_energy_below_which_half_of_lambda_lies_meV": 19, "highest_phonon_energy_meV": 32}, "structure": {"cell": {"a": 7.264, "c": 4.242}, "sites": [["Y", "4g", 0.1781, 0.6781, 0], ["Mg", "2b", 0, 0, 0.5], ["Ge", "4h", 0.3775, 0.8775, 0.5]], "relaxed_in": "r²SCAN", "starting_structure": "a calculated one from the Materials Project"}, "ground_state": {"method": "r²SCAN", "program": "dft", "energy_above_hull_meV_per_atom": 0, "magnetic_order": "none"}, "notes_on_the_results": {"notes": ["The density of states is averaged over much less than 0.1 eV, and a mean over that range differs from it."]}, "run_times": {"this_property": ["r²SCAN single point, 2 runs (10 atoms): 7 s (48 k-points) and 14 s (384 k-points) on 4 vCPUs.", "r²SCAN relaxation (10 atoms, 225 k-points, 3 steps): 6 s on 16 vCPUs (AMD EPYC).", "r²SCAN DFPT electron–phonon coupling with its ground state, Boltzmann resistivity and Eliashberg equations (10 atoms, 64 k-points, 8-point q-mesh, 1,728-point fine k- and q-mesh): 24 min on 32 vCPUs (AMD EPYC).", "Together these used 13 vCPU-hours."]}}